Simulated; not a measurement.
{"formula": "CePu2O6", "space_group": "P-3m1", "property": "Bader charges", "method": {"name": "r²SCAN+U (U = 1 eV on Ce and 1 eV on Pu), with Bader's analysis of the density", "program": "our DFT code", "known_error": "In our tests on over 100 crystals, our DFT code's and VASP's mean charges of an element differed by 0.01 e in the median, and by about 0.3 e at most, in perchlorates, where our DFT code's match a calculation with all the electrons."}, "notes": ["A Bader charge is not an oxidation state: in a salt it's usually smaller, and in an alloy it also counts how the atoms share the space.", "Our own script averages the atoms' charges, and gives any maximum of the density on a bond between two like atoms of a non-metal or metalloid to those atoms.", "The values leave out spin–orbit coupling.", "The remaining notes are on the crystal's structure and ground state.", "In our tests on UO₂, CeO₂ and CeF₃, the gap in r²SCAN+U was about 1 to 3 eV too narrow (against the measured gaps in Chen and Kaltsoyannis, J. Phys. Chem. C 126, 11426, 2022; Lukens et al., Chemical Science, 2023; and Itoh et al., Journal of Luminescence, 2009).", "With spin–orbit coupling a gap in r²SCAN+U is usually too narrow, so it needn't be nearer the real one than the gap without.", "r²SCAN+U can choose the wrong magnetic order, or give one to a crystal that really has none."], "caution": "The crystal's structure or ground state is in some doubt; see the notes after the results.", "values": {"mean_charges_e": {"Ce": 2.42, "Pu": 2.52, "O": -1.24}, "mean_basin_volumes_Å3": {"Ce": 14.9, "Pu": 15.2, "O": 12.3}}, "structure": {"cell": {"a": 3.821, "c": 9.441}, "sites": [["Ce", "1a", 0, 0, 0], ["Pu", "2d", "1/3", "2/3", 0.3335], ["O", "2c", 0, 0, 0.2532], ["O", "2d", "1/3", "2/3", 0.0838], ["O", "2d", "1/3", "2/3", 0.5861]], "relaxed_in": "r²SCAN+U (U = 1 eV on Ce and 1 eV on Pu)", "starting_structure": "a calculated one from the Alexandria database"}, "ground_state": {"method": "r²SCAN+U", "program": "our DFT code", "energy_above_hull_meV_per_atom": 0, "magnetic_order": "antiferromagnetic"}, "notes_on_the_results": {"notes": ["The remaining notes are on the crystal's structure and ground state.", "The ground state's moments on plutonium are the spins alone, without the orbital moments that spin–orbit coupling brings. The real moments on plutonium, and their order, may be quite different, or they may vanish."]}, "run_times": {"this_property": ["Our DFT code, r²SCAN+U single point with Bader charges (9 atoms, 400 k-points, spin-polarised): 97 s on 4 vCPUs (Intel Xeon)."]}}